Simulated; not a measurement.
{"formula": "HgC4N2H4Br2", "space_group": "Imma", "property": "spin–orbit splittings at the band edges", "method": {"name": "r²SCAN with spin–orbit coupling", "program": "dft", "known_error": "In our tests on 11 semiconductors with no atom heavier than tellurium, r²SCAN's split-off energies were typically 5% under the measured ones (in Carrier and Wei, arXiv:cond-mat/0403409), while its gaps are usually too narrow, and its spin splittings have had only one test against measurement (Sakano et al., arXiv:1205.3005)."}, "notes": ["The bands, and so the gap, were made self-consistent with spin–orbit coupling, with no atom moved.", "The crystal has an inversion, which with time reversal keeps every level twofold, so no band's spins are split.", "Coordinates of k are in the reciprocal axes of the conventional cell.", "The remaining notes are on the crystal's structure and ground state.", "Another structure of this formula may hold other molecules, as an isomer does, and then isn't a form of the same compound.", "The gap in r²SCAN+rVV10 is typically 20 to 30% too narrow, by our tests."], "caution": "The crystal's structure or ground state is in some doubt; see the notes after the results.", "structure": {"cell": {"a": 7.326, "b": 7.582, "c": 13.137}, "sites": [["Hg", "4c", 0.25, 0.25, 0.25], ["C", "8i", 0.094, 0.25, 0.5934], ["C", "8i", 0.182, 0.25, 0.4995], ["N", "8i", 0.0898, 0.25, 0.4125], ["H", "8i", 0.1707, 0.25, 0.0078], ["H", "8i", 0.1723, 0.25, 0.6632], ["Br", "8h", 0, 0.0015, 0.1734]], "relaxed_in": "r²SCAN+rVV10", "starting_structure": "a measured one from the Crystallography Open Database"}, "values": {"r²SCAN_gap_without_the_coupling_eV": 2.18, "r²SCAN_gap_with_the_coupling_eV": 2.13, "valence_top_at": "Γ", "conduction_bottom_at": "near k = (0.41, 0.01, 0.02)", "valence_spin_splitting_meV": 0, "valence_spin_splitting_coefficient_α_eV_Å": 0, "conduction_spin_splitting_meV": 0, "conduction_spin_splitting_coefficient_α_eV_Å": 0}, "ground_state": {"method": "r²SCAN+rVV10", "program": "dft", "energy_above_hull_meV_per_atom": 300, "magnetic_order": "none"}, "notes_on_the_results": {"notes": ["Without the coupling, neither edge is a threefold level that lies clear of the other bands, so no split-off energy is given.", "The remaining notes are on the crystal's structure and ground state.", "Its volume ends 6% smaller than in the measured structure from which it began. The calculation leaves out thermal and zero-point expansion.", "The crystal's relaxation began in space group C2/c with 26 atoms in the primitive cell, and ended within 0.03 Å of the higher symmetry of space group Imma.", "Another structure of this formula, in space group C2/m, lies 50 meV per atom below the crystal."]}, "run_times": {"this_property": ["r²SCAN single point (26 atoms, 36 k-points): 13 s on 4 vCPUs (AMD EPYC).", "r²SCAN single point (26 atoms, 5×5×5 k-mesh): 10 s on 16 vCPUs (AMD EPYC).", "r²SCAN single point with band energies, 3 runs (26 atoms, 36 k-points): from 7 s (bands at 38 k-points) to 12 s (bands at 65 k-points) on 16 vCPUs (AMD EPYC), summing to 26 s.", "r²SCAN+SOC single point with band energies (26 atoms, 36 k-points, with a search for the band edges over many further k-points): 19 s on 16 vCPUs (AMD EPYC).", "Together these used 16 vCPU-minutes."]}}